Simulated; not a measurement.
{"formula": "RbGdSeS", "space_group": "R3m", "property": "magnetic ground state among collinear orders", "method": {"name": "r²SCAN+rVV10", "program": "dft", "known_error": "On compounds whose moments are Gd's in our tests, it told rightly whether a magnet has a net moment or is an antiferromagnet in 74 of 88, and gave a net moment to 14 of the 68 antiferromagnets. Its competing phases and elements may have used any of our builds. Put on one zero, their energies agreed within 0.13 meV per atom in nine of ten, but about one magnetic run in fifty ended in another state."}, "notes": ["The moments are spins alone, and a site's is that within a sphere whose radius is about 0.4 of its atom's shortest bond.", "The gap in r²SCAN+rVV10 is typically 20 to 30% too narrow, by our tests.", "The nearest spins form triangles, whose three spins can't all be opposed. So a non-collinear order, which this search leaves out, may be lower."], "caution": "Some of these results are doubtful; see the notes after them.", "structure": {"cell": {"a": 4.164, "c": 23.271}, "sites": [["Rb", "3a", 0, 0, 0], ["Gd", "3a", 0, 0, 0.4948], ["Se", "3a", 0, 0, 0.2309], ["S", "3a", 0, 0, 0.7661]], "relaxed_in": "r²SCAN+rVV10", "starting_structure": "a calculated one from the Open Quantum Materials Database"}, "values": {"magnetic_order": "antiferromagnetic", "kind_of_order_is_decided_in_this_method": true, "net_moment_μB_per_formula_unit": 0.0, "site_moments_μB": {"Gd": [6.98, -6.98]}, "list_of_orders": [{"order": "the ground state's order (spins opposed in 2/3 of the Gd–Gd pairs at 4.16 Å, 2/3 at 7.21 Å and 1/3 at 8.12 Å)", "energy_meV_per_magnetic_atom": -1.8}, {"order": "spins opposed in 2/3 of the Gd–Gd pairs at 4.16 Å, 1/3 at 7.21 Å and 1/3 at 8.12 Å", "energy_meV_per_magnetic_atom": -1.8}, {"order": "spins opposed in 2/3 of the Gd–Gd pairs at 4.16 Å, 2/3 at 7.21 Å and 2/3 at 8.12 Å", "energy_meV_per_magnetic_atom": -1.8}, {"order": "spins opposed in none of the Gd–Gd pairs at 4.16 Å, none at 7.21 Å and all at 8.12 Å", "energy_meV_per_magnetic_atom": 0.0}, {"order": "parallel spins", "energy_meV_per_magnetic_atom": 0}]}, "ground_state": {"method": "r²SCAN+rVV10", "program": "dft", "energy_above_hull_meV_per_atom": 4}, "notes_on_the_results": {"notes": ["By their coarse meshes of k-points, the list's energies can be several meV off.", "Spins are opposed in 2/3 of the Gd–Gd pairs at 4.16 Å. The spins form alternating (101) layers, 3.6 Å apart.", "This is the lowest state found from five collinear starts. The list's distances and energies, per Gd, are from rougher runs with fewer k-points, on the structure relaxed from parallel spins. With the full k-points, and relaxed only where that promised a gain, this state lies 1.8 meV per Gd below parallel spins. Relaxing this order promised next to no gain, so its structure is the one to which the parallel start relaxed."]}}